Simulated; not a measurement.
{"formula": "RhPt2Cu", "space_group": "R-3m", "property": "magnetic ordering temperature, exchange couplings and magnons", "method": {"name": "r²SCAN linear response, with a classical Monte Carlo", "program": "The DFT code and UppASD 6.0.2"}, "notes": ["The spins are turned slightly, with all the electrons free to relax, and the energy is mapped on E = −Σ J e·e over pairs of unit vectors, so a positive J favours parallel spins.", "The Curie–Weiss temperature is much rougher than an ordering temperature, and can have the wrong sign where couplings compete.", "A coupling's neighbours are the number of such pairs that an atom of its first site has, on average.", "The values leave out spin–orbit coupling.", "The remaining notes are on the crystal's structure and ground state.", "The magnetic orders were compared without spin–orbit coupling, which is strong on Rh, and can change which is lowest."], "caution": "Some of these results are doubtful; see the notes after them.", "values": {"curie_temperature_K": 172, "mean_field_temperature_K": 233, "curie_weiss_temperature_K": 233, "model_keeps_the_order": true, "magnon_bandwidth_meV": 194, "mean_spins_with_what_they_induce_μB": {"Rh": 1.0}, "chief_couplings": [{"pair": "Rh–Rh", "distance_Å": 2.72, "neighbours": 6, "J_meV": 9.3}, {"pair": "Rh–Rh", "distance_Å": 4.72, "neighbours": 6, "J_meV": 2.0}, {"pair": "Rh–Rh", "distance_Å": 5.45, "neighbours": 6, "J_meV": -2.9}, {"pair": "Rh–Rh", "distance_Å": 7.21, "neighbours": 12, "J_meV": -0.6}, {"pair": "Rh–Rh", "distance_Å": 9.33, "neighbours": 6, "J_meV": 0.7}, {"pair": "Rh–Rh", "distance_Å": 10.89, "neighbours": 6, "J_meV": 1.7}]}, "structure": {"cell": {"a": 2.724, "c": 26.338}, "sites": [["Rh", "3a", 0, 0, 0], ["Pt", "6c", 0, 0, 0.2471], ["Cu", "3b", 0, 0, 0.5]], "relaxed_in": "r²SCAN", "starting_structure": "a calculated one from the Alexandria database"}, "ground_state": {"method": "r²SCAN", "program": "dft", "energy_above_hull_meV_per_atom": 48, "magnetic_order": "ferromagnetic"}, "notes_on_the_results": {"notes": ["In this calculation it is a metal. The moment on Pt (0.17 μB) counts as induced, and not as a spin. Induced moments are by Hirshfeld's partitioning.", "All of one atom's couplings add up to: Rh +60.3 meV. The model fades them out between 12 and 24 Å, and each sum is of the faded ones, though the chief couplings are given whole.", "In the model this order is stable against every small turn, so no spiral, canting or other order lies lower.", "Moments this small change their size as they turn, which the model leaves out, so the temperatures may be wrong by a factor of two or more. Couplings that oppose this order cancel 36% of those that favour it. The Monte Carlo's figure is sensitive to errors in that share.", "The magnons are from linear spin-wave theory without anisotropy, and the stiffness D of ħω = Dq² is 687 meV Å², the geometric mean of three principal values that run from 520 to 790. That is an exchange stiffness A of 4.9 pJ/m. But the long waves depend too much on distant couplings for that to be given as a value. The higher magnons would be broadened by the electrons' spin flips. The model holds these small moments at a fixed size, so its magnons may be far off.", "The response is on a k-mesh of 2,000 points, with a smearing of 0.1 eV.", "A metal's distant couplings converge slowly. In our test on 142 metals of up to 16 atoms, by the force theorem, a k-mesh 1.5 times as fine, with the couplings faded out by 36 Å, changed the mean-field temperature by a median 1%. It changed those stiffnesses and magnon speeds that we would give as values by a median 3%, and one in ten by over 14%, and it reversed the order's stability against small turns in 9 of the metals.", "The remaining notes are on the crystal's structure and ground state.", "The crystal lies 48 meV per atom above another structure of this formula, one from Alexandria in space group Cmmm.", "DFT often gives a metal weak moments that the real one lacks, so this one's may not be real."]}, "run_times": {"this_property": ["r²SCAN single point (4 atoms, 256 k-points, spin-polarised, light settings): 6 s on 4 vCPUs (Intel Xeon).", "r²SCAN single point with exchange couplings (4 atoms, 2,000 k-points, spin-polarised): 7.1 min on 4 vCPUs (Intel Xeon).", "UppASD, classical Heisenberg Monte Carlo temperature scan with the model's ground state and spin waves (1 spin and 516 couplings per cell, supercells of some thousands of spins): 12 min on 2 vCPUs (AMD EPYC).", "Together these used 52 vCPU-minutes."]}}